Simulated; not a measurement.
{"formula": "InPO4", "space_group": "Cmcm", "property": "point defect", "of": {"defect": "Mg on In's site"}, "method": {"name": "HSE06 supercell at one k-point, with the atoms held where r²SCAN left them after a search in PBEsol, and corrected for its size", "program": "VASP 6.6.1, with our DFT code for the band gap and the permittivities, and pydefect 0.10.1 for the correction", "known_error": "Only two deep acceptors' levels were checked, which were 0.06 and 0.13 eV deeper than measured; it binds localised holes less deeply than our study in r²SCAN, by up to 2 eV in the widest gaps."}, "notes": ["Charges from +1 to −1 were calculated, in a supercell of 96 atoms whose images lie 10.7 Å apart. There, at one mean-value k-point, away from Γ, VASP relaxed nine defect structures with PBEsol, and then, with r²SCAN, the best at each charge that the defect held. A relaxation stops, often at its first step in the second functional, once it is predicted to gain under 4 meV more in the first or 8 meV in the second, and that gain is counted. One that runs out of steps may have up to 50 meV left. The size correction (after Kumagai and Oba) uses a static permittivity of 6.1 to 11.8 by axis.", "Only the nearest neighbours are listed, so longer bonds may be left out.", "The remaining notes are on the crystal's structure and ground state.", "The gap in r²SCAN is typically 20 to 30% too narrow, by our tests."], "caution": "Some of these results are doubtful; see the notes after them.", "values": {"host_band_gap_eV": 4.46, "stable_charges": [0, -1], "further_charges_may_be_stable": true, "transition_levels": [{"charges": "0/-1", "above_valence_band_eV": 0.64, "below_conduction_band_eV": 3.83}]}, "structure": {"cell": {"a": 5.334, "b": 8.029, "c": 6.813}, "sites": [["In", "4a", 0, 0, 0], ["P", "4c", 0, 0.3528, 0.25], ["O", "8f", 0, 0.2537, 0.0609], ["O", "8g", 0.239, 0.4666, 0.25]], "relaxed_in": "r²SCAN", "starting_structure": "a measured one from the Crystallography Open Database"}, "ground_state": {"method": "r²SCAN", "program": "our DFT code", "energy_above_hull_meV_per_atom": 0, "magnetic_order": "none"}, "notes_on_the_results": {"notes": ["VASP then ran HSE06 on two of the defect's structures and on the perfect cell, with the atoms held. Those are the states that were stable in r²SCAN or might become so, and the hybrid hasn't tested any other charge. The valence-band top is the perfect cell's highest level, moved by r²SCAN's step from its k-point to the true top, and the gap of 4.5 eV is HSE06's by our DFT code.", "As the Fermi level rises through the gap, the defect's charge goes from 0 to −1. (0/−1) lies 0.64 eV above the valence-band top and 3.83 eV below the conduction-band bottom. No positive state was found to be stable in the gap (but no starting structure put a second hole into the first one's distortion).", "Counting from the valence-band top, the study from r²SCAN's energies, in the same gap, has (0/−1) at 1.54 eV. That study's energy at a charge of 0 isn't plain r²SCAN's, whose self-interaction tends to spread a carrier. The trapped hole's energy is taken from its orbital, as calculated in the same structure without that carrier.", "At a charge of −1, it has 6 O at 2.00 to 2.19 Å, where In had 6 O at 2.08 to 2.22 Å. At a charge of 0, with one unpaired electron and 70% of the atoms' spin on one O, it has 6 O at 1.94 to 2.18 Å, where In had 6 O at 2.08 to 2.22 Å.", "With self-interaction taken out, the study in r²SCAN traps a hole 1.54 eV from the valence-band top, at a charge of 0. Methods can differ by half an eV or more on such a carrier, even on one structure.", "HSE06 often makes so wide a gap too narrow, by a few tenths of an eV or, in the widest, by over 2 eV, so levels may lie further from one edge or both than is given, and one just inside the true gap may be missed."]}, "run_times": {"this_property": ["Our DFT code, r²SCAN single point (12 atoms, 60 k-points): 4 s on 4 vCPUs (AMD EPYC).", "Our DFT code, HSE06 single point with band energies (12 atoms, 48 k-points, bands at 1 k-point): 19 s on 16 vCPUs (AMD EPYC).", "Our DFT code, r²SCAN single point with band energies (12 atoms, 180 k-points, bands at 4 k-points): 6 s on 4 vCPUs (AMD EPYC).", "Our DFT code, r²SCAN DFPT Γ-point phonons, permittivity and Born charges with their ground state (12 atoms, 60 k-points, further k-points of its own for the field's response): 15 s on 16 vCPUs (AMD EPYC).", "pydefect, finite-size charge corrections, 17 runs: 2 to 5 s each on 4 vCPUs (AMD EPYC), summing to 48 s.", "Its runs, timed or not, include those on the perfect crystal, and the semilocal search for the defect's structures."]}}